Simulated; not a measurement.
{"formula": "Zr2Ti4Co3N3", "space_group": "C2/c", "property": "plasma frequency and Fermi velocity", "method": {"name": "r²SCAN", "program": "The DFT code and BoltzTraP2 26.3.1", "known_error": "In our tests on 28 metals, its plasma frequencies missed the measured ones by 13% in the median and were mostly too high, most of all in the magnets Fe and FeSn, at 1.7 and 2.6 times the measured."}, "notes": ["BoltzTraP2 interpolated the bands from 2926 irreducible k-points. The sums over the Fermi surface are at 300 K, without spin–orbit coupling, averaged over magnetic domains. The plasma frequency is Drude's, unscreened. All electrons are taken to have one mean free path λ, which isn't calculated. Correlations that make electrons heavier are left out.", "These are the figures of the magnetic order that is given, and can change much with that order.", "The remaining notes are on the crystal's structure and ground state.", "r²SCAN can give a metal moments that are too large, or that the real one lacks, and can choose the wrong order."], "caution": "The crystal's structure or ground state is in some doubt; see the notes after the results.", "structure": {"cell": {"a": 8.986, "b": 5.223, "c": 13.112, "beta": 103.48}, "sites": [["Zr", "8f", 0.0418, 0.0834, 0.8792], ["Ti", "8f", 0.1128, 0.4118, 0.0881], ["Ti", "8f", 0.2234, 0.4176, 0.4117], ["Co", "4e", 0, 0.4204, 0.25], ["Co", "8f", 0.2471, 0.1635, 0.25], ["N", "4c", 0.25, 0.25, 0], ["N", "8f", 0.0836, 0.2514, 0.4996]], "relaxed_in": "r²SCAN", "starting_structure": "a calculated one from the Open Quantum Materials Database"}, "values": {"plasma_frequency_eV": 1.62, "rms_fermi_velocity_1e5_m_per_s": 1.59, "resistivity_times_mean_free_path_1e-16_ohm_m2": 32.6, "lowest_plasma_frequency_eV": 1.2, "highest_plasma_frequency_eV": 1.9, "resistivity_times_mean_free_path_along_best_axis_1e-16_ohm_m2": 24.2, "resistivity_times_mean_free_path_along_worst_axis_1e-16_ohm_m2": 53.4}, "ground_state": {"method": "r²SCAN", "program": "dft", "energy_above_hull_meV_per_atom": 87, "magnetic_order": "antiferromagnetic", "kind_of_order_is_decided_in_this_method": false}, "notes_on_the_results": {"notes": ["The plasma frequency is 1.90 eV along a, 1.66 along b and 1.20 normal to the ab plane, with a root mean square of 1.62. On their own k-mesh, these sums have 0.50 states per eV and atom at the Fermi level.", "The resistivity times λ is 24.2 × 10⁻¹⁶ Ω m² along a, 31.3 along b and 53.4 normal to the ab plane, with a harmonic mean of 32.6.", "The remaining notes are on the crystal's structure and ground state.", "The magnetic order is undecided, since the lowest states are too close to rank with confidence.", "In its magnetic order, a distortion strains the crystal by up to 0.7%, which is averaged out in the structure that is given."]}, "run_times": {"this_property": ["r²SCAN single point with band energies, 16 runs (24 atoms, 300 k-points, spin-polarised): from 5.2 min (bands at 324 k-points) to 13 min (bands at 366 k-points) on 16 vCPUs (Intel Xeon), summing to 2.0 h.", "BoltzTraP2, band interpolation and Boltzmann transport, 4 runs (24 atoms, 20 bands): from 5 s (136 irreducible k-points) to 44 s (2,926 irreducible k-points) on 4 vCPUs, summing to 63 s.", "Together these used 32 vCPU-hours."]}}